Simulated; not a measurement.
{"material": "amorphous B₆₀H₂₈Si₁₂ at 1.875 g/cm³", "family": "covalent amorphous films", "design": {"base": "B", "second": "H", "second_percent": 28, "third": "Si", "third_percent": 12, "fourth": null, "fourth_percent": 0, "packing": 88}, "nominal_atomic_percent": {"B": 60.0, "H": 28.0, "Si": 12.0}, "method": "One cell of this glass, which learned potentials quenched from the melt and DFT then relaxed. One cell's values scatter about the glass's. Springs hindered gas molecules from forming while it was hot, and where there is Si they also hinder any O from bonding to C or H. The density is an input. So fast a quench leaves far more dangling bonds than a real film has, and the composition may really crystallise or unmix. VASP then calculated the cells in r²SCAN+rVV10 at one k-point, without spin. A cell counts as relaxed if no force is over 0.15 eV/Å. A learned potential proposes how the ions follow a strain or a field, and directions in which it slides are pinned. That can leave one cell's modulus a fifth too high. The moduli are Voigt's averages, an upper bound. Neighbours are counted within 0.4 Å of the sum of their covalent radii but not across four-membered rings, and their means are over the atoms other than hydrogen. The mean bond length averages each kind of bond's median, and leaves out bonds to hydrogen. The formation energy is from the elements' crystals and molecules, whose runs had their own cutoff and k-meshes, with no correction. The electrons' responses are plain r²SCAN's. The spectrum is of independent electrons on a finer mesh, with the empty bands raised by HSE06's shift. The index is at 633 nm, from ε∞ in a finite field, with that spectrum's dispersion. A defect's absorption can pull a cell's index below √ε∞.", "check_against_measurements": {"summary": "Against measurements on deposited films, at their measured densities, this method's mean error, and its root-mean-square error in a change, were: Young's modulus 15% high and 31% (9 cases, and 4 with no value); index 31% high and 76% (10 cases, and 7 with no value); dielectric constant κ 4% low and 23% (13 cases, and 1 with no value). Over amorphous materials of all sorts, they were 1% high and 2% for 50 bond lengths, and 1% high and 13% for 53 coordination numbers. The index did no better than predicting no change. No formation energy or thermal conductivity was compared.", "properties": {"Young's modulus": {"bar": "missed, with an error in a change of 31%, against a bar of 22% and 143% for predicting no change", "least_change_taken_as_resolved": "37%"}, "dielectric constant κ": {"bar": "missed, with an error in a change of 23%, against a bar of 15% and 40% for predicting no change", "least_change_taken_as_resolved": "27%"}, "mean bond length": {"bar": "missed, with an error in a change of 2.7% among films, against a bar of 2% and 22% for predicting no change", "least_change_taken_as_resolved": "4%"}, "mean coordination number": {"bar": "missed, with an error in a change of 13% (15% among films), against a bar of 10% and 69% for predicting no change", "least_change_taken_as_resolved": "17%"}}, "failed": {"refractive index": "an error in a change of 76%, against a bar of 3.5% and 18% for predicting no change"}}, "doubts": ["Its gap in r²SCAN is under 0.25 eV on the spectrum's finer mesh, and defect levels often inflate such a cell's ε∞, which here is 8.0."], "atoms_in_the_cell": {"B": 75, "H": 35, "Si": 15}, "density_g_per_cm3": 1.875, "youngs_modulus_gpa": 130.923, "mean_coordination": 5.7, "mean_bond_length_angstrom": 1.84, "formation_energy_ev_per_atom": 0.082, "pressure_gpa": 1.625, "static_dielectric_constant": 9.772, "refractive_index": 2.632, "bulk_modulus_gpa": 80.037, "shear_modulus_gpa": 53.335, "electronic_dielectric_constant": 7.985, "hse06_gap_between_levels_at_gamma_ev": 0.803, "failures": [], "structure_from_the_learned_potential": {"cubic_cell_side_angstrom": 10.392, "positions_angstrom": {"B": [[6.455, 8.959, 8.031], [0.601, 9.918, 1.152], [8.156, 1.261, 0.285], [5.598, 2.913, 2.055], [3.563, 5.99, 1.528], [9.151, 7.951, 7.774], [6.833, 3.221, 3.264], [7.191, 9.823, 6.544], [2.996, 4.687, 0.43], [2.738, 9.855, 3.109], [7.061, 0.335, 1.38], [6.449, 1.194, 0.024], [8.827, 2.707, 1.317], [0.253, 7.202, 0.794], [3.125, 2.858, 8.303], [6.809, 6.123, 7.312], [4.136, 0.189, 1.569], [8.432, 1.093, 2.007], [5.603, 7.587, 7.201], [7.856, 4.181, 0.761], [0.355, 5.718, 10.387], [1.314, 1.091, 1.091], [4.51, 9.0, 0.718], [5.546, 1.181, 1.524], [8.626, 6.4, 6.965], [2.4, 1.51, 5.858], [5.484, 2.507, 0.359], [6.814, 1.398, 2.857], [8.189, 4.003, 2.486], [2.656, 1.186, 2.263], [0.797, 2.11, 6.644], [6.482, 7.3, 8.666], [4.135, 2.183, 5.673], [2.859, 3.088, 4.977], [3.599, 4.419, 7.395], [0.956, 7.403, 2.362], [3.544, 10.074, 10.241], [6.596, 4.452, 2.03], [2.168, 6.331, 2.899], [1.856, 5.316, 9.578], [4.086, 8.868, 2.378], [6.106, 8.55, 5.679], [2.285, 4.534, 6.058], [3.681, 1.511, 7.213], [7.199, 2.791, 10.132], [1.814, 10.258, 10.333], [0.767, 3.862, 6.916], [1.559, 8.407, 0.912], [4.075, 3.959, 5.804], [2.051, 1.393, 7.614], [7.83, 8.312, 9.092], [2.012, 4.4, 8.073], [2.932, 1.101, 0.566], [8.778, 7.53, 5.51], [7.147, 7.468, 4.647], [8.335, 2.392, 3.096], [8.098, 6.678, 8.555], [1.284, 4.466, 0.689], [1.171, 0.374, 2.71], [3.29, 7.818, 0.85], [7.649, 6.128, 5.615], [1.205, 3.231, 5.359], [8.166, 9.526, 7.938], [1.396, 7.049, 9.788], [1.305, 2.833, 8.195], [2.537, 8.059, 2.339], [2.336, 4.799, 2.062], [0.676, 5.707, 1.91], [4.586, 2.99, 7.169], [6.049, 6.784, 5.774], [6.186, 4.052, 0.402], [8.878, 9.185, 6.406], [7.758, 8.982, 5.12], [1.181, 9.096, 2.538], [3.178, 6.372, 10.182]], "H": [[7.818, 5.091, 5.065], [4.434, 0.535, 7.53], [6.838, 0.558, 6.363], [6.462, 0.794, 3.816], [4.936, 8.465, 3.102], [0.504, 0.836, 3.58], [0.448, 3.355, 4.444], [4.169, 5.33, 7.886], [9.788, 7.35, 4.902], [7.982, 8.562, 10.239], [9.561, 7.684, 0.792], [5.156, 9.117, 5.226], [7.993, 9.662, 4.176], [10.198, 1.485, 6.477], [6.977, 7.26, 3.466], [7.058, 9.555, 1.525], [6.437, 5.026, 7.579], [5.8, 6.948, 9.558], [0.628, 2.691, 9.252], [9.208, 0.335, 2.439], [5.676, 4.864, 10.101], [4.022, 6.553, 9.382], [5.696, 2.978, 7.603], [4.888, 1.591, 4.975], [9.838, 9.82, 6.101], [4.515, 3.221, 2.664], [6.134, 0.697, 9.305], [4.422, 7.558, 7.416], [9.01, 2.214, 4.057], [10.198, 5.304, 2.586], [9.881, 9.736, 0.815], [6.445, 3.454, 4.359], [8.857, 4.779, 3.051], [5.63, 8.742, 0.399], [0.283, 8.241, 3.145]], "Si": [[2.48, 10.046, 5.068], [3.656, 2.853, 10.185], [0.771, 8.098, 8.142], [0.34, 2.746, 0.695], [4.968, 10.004, 8.899], [9.089, 0.7, 8.909], [0.971, 10.379, 8.583], [8.25, 2.909, 8.372], [4.728, 5.638, 4.871], [1.963, 8.124, 6.149], [2.872, 3.058, 3.036], [2.475, 6.25, 4.935], [8.904, 5.272, 9.792], [9.377, 4.6, 7.339], [5.228, 5.739, 2.628]]}}, "structure_relaxed_by_dft": {"cubic_cell_side_angstrom": 10.392, "positions_angstrom": {"B": [[6.48, 8.989, 8.101], [0.585, 9.914, 1.198], [8.185, 1.244, 0.31], [5.637, 2.94, 2.036], [3.568, 5.979, 1.52], [9.127, 7.938, 7.828], [6.862, 3.248, 3.269], [7.117, 9.737, 6.536], [3.005, 4.692, 0.421], [2.731, 9.824, 3.144], [7.07, 0.344, 1.435], [6.493, 1.199, 0.047], [8.839, 2.711, 1.309], [0.253, 7.183, 0.808], [3.119, 2.855, 8.314], [6.767, 6.18, 7.257], [4.154, 0.214, 1.603], [8.464, 1.11, 2.03], [5.631, 7.718, 7.132], [7.872, 4.199, 0.744], [0.34, 5.708, 10.374], [1.318, 1.081, 1.11], [4.567, 9.058, 0.756], [5.57, 1.195, 1.533], [8.599, 6.383, 6.93], [2.378, 1.517, 5.869], [5.482, 2.505, 0.366], [6.851, 1.425, 2.876], [8.223, 4.026, 2.468], [2.688, 1.142, 2.286], [0.776, 2.087, 6.698], [6.451, 7.332, 8.627], [4.18, 2.188, 5.682], [2.866, 3.05, 4.959], [3.582, 4.435, 7.394], [0.986, 7.373, 2.347], [3.545, 10.037, 10.264], [6.64, 4.48, 2.04], [2.227, 6.348, 2.91], [1.854, 5.325, 9.572], [4.116, 8.842, 2.361], [6.086, 8.563, 5.518], [2.283, 4.505, 6.058], [3.673, 1.513, 7.24], [7.209, 2.796, 10.123], [1.812, 10.246, 10.361], [0.727, 3.809, 6.916], [1.529, 8.432, 0.921], [4.12, 3.931, 5.817], [2.051, 1.372, 7.639], [7.817, 8.297, 9.108], [2.042, 4.375, 8.092], [2.919, 1.119, 0.583], [8.726, 7.483, 5.411], [7.115, 7.456, 4.563], [8.354, 2.417, 3.117], [8.072, 6.68, 8.536], [1.304, 4.472, 0.7], [1.182, 0.37, 2.728], [3.285, 7.91, 0.836], [7.584, 6.13, 5.59], [1.242, 3.186, 5.372], [8.178, 9.524, 7.925], [1.397, 7.032, 9.792], [1.274, 2.84, 8.209], [2.553, 8.086, 2.362], [2.35, 4.79, 2.061], [0.699, 5.702, 1.901], [4.612, 2.98, 7.156], [5.981, 6.842, 5.72], [6.197, 4.05, 0.413], [8.876, 9.073, 6.396], [7.763, 8.968, 5.081], [1.149, 9.071, 2.588], [3.175, 6.422, 10.2]], "H": [[7.736, 5.08, 5.053], [4.452, 0.545, 7.527], [6.773, 0.48, 6.365], [6.503, 0.836, 3.847], [4.906, 8.336, 3.096], [0.539, 0.84, 3.62], [0.474, 3.299, 4.459], [4.181, 5.368, 7.825], [9.731, 7.276, 4.792], [7.97, 8.541, 10.257], [9.562, 7.671, 0.836], [5.15, 9.158, 5.06], [8.052, 9.7, 4.188], [10.166, 1.475, 6.517], [6.965, 7.228, 3.378], [7.07, 9.563, 1.594], [6.351, 5.098, 7.527], [5.731, 6.977, 9.492], [0.585, 2.701, 9.269], [9.251, 0.361, 2.466], [5.67, 4.865, 10.115], [4.015, 6.583, 9.386], [5.711, 2.948, 7.622], [4.924, 1.572, 4.989], [9.856, 9.709, 6.103], [4.536, 3.224, 2.636], [6.188, 0.735, 9.3], [4.419, 7.759, 7.309], [9.02, 2.258, 4.089], [10.243, 5.321, 2.608], [9.862, 9.746, 0.867], [6.485, 3.49, 4.369], [8.873, 4.787, 3.079], [5.675, 8.791, 0.408], [0.278, 8.221, 3.156]], "Si": [[2.44, 10.049, 5.08], [3.66, 2.847, 10.187], [0.75, 8.1, 8.194], [0.349, 2.754, 0.744], [5.012, 10.03, 8.954], [9.076, 0.721, 8.892], [0.944, 10.374, 8.612], [8.2, 2.893, 8.332], [4.714, 5.605, 4.897], [1.962, 8.067, 6.192], [2.893, 3.04, 3.027], [2.378, 6.224, 4.949], [8.898, 5.26, 9.736], [9.334, 4.561, 7.295], [5.223, 5.703, 2.623]]}}, "run_times": ["melt and quenches on learned NEPs in LAMMPS, and an anneal on PET-MAD-S 1.6, 6 runs (125 atoms): 7,344 to 7,762 s each on 4 vCPUs (AMD EPYC).", "r²SCAN+rVV10 relaxation in VASP, 6 runs (125 atoms): 363 to 959 s each on 16 vCPUs (AMD EPYC, Intel Xeon).", "r²SCAN response to a field in VASP, 4 runs (125 atoms): 583 to 1,073 s each on 16 vCPUs (AMD EPYC).", "r²SCAN+rVV10 force constants in VASP, 4 runs (125 atoms): 403 to 610 s each on 16 vCPUs (AMD EPYC, Intel Xeon).", "r²SCAN+rVV10 elastic constants in VASP, 6 runs (125 atoms): 704 to 1,484 s each on 16 vCPUs (AMD EPYC).", "HSE06 levels in VASP, 4 runs (125 atoms): 58 to 87 s each on 16 vCPUs (AMD EPYC).", "r²SCAN optical spectrum in VASP, 4 runs (125 atoms): 275 to 445 s each on 16 vCPUs (AMD EPYC)."]}